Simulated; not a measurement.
{"formula": "La2Cu2In", "space_group": "P4/mbm", "property": "surface energy and work function", "of": {"face": "(1 1 0)", "terminations": ["La, with 2 In at 0.79 Å beneath it as cut", "Cu, with La2Cu2 at 1.28 Å beneath it as cut"]}, "method": {"name": "r²SCAN on a slab", "program": "dft", "known_error": "In our r²SCAN tests, work functions were 0.2 eV too low on average and up to 0.7 (37 faces of 16 crystals), and five elements' mean surface energies within 21% of measurement; compounds' are untested."}, "notes": ["The surface stress is rough: in our test on one face of a metal, it went from 0.8 to 1.9 N/m with the mesh and the thickness.", "The cut breaks 13.7 La–Cu (3.02 to 3.08 Å), 9.1 Cu–In (3.15 Å) and 9.1 La–In (3.49 Å) bonds per nm², for the two new faces together.", "The slab's two sides differ, so its energy and stress are their means, and any pair of numbers is in the order of the terminations.", "The slab is bare and stoichiometric. A learned potential (PET-OMat) chose its cut and starting positions, from which r²SCAN relaxed it, with its middle held. A reconstruction may have been missed, and no other thickness was tried."], "values": {"mean_surface_energy_J_per_m2": 1.05, "work_function_eV": [3.12, 3.77], "mean_tensile_surface_stress_averaged_over_directions_N_per_m": 0.9, "outer_atoms_move_out_from_slab_middle_A": [{"La": -0.14}, {"Cu": -0.16}]}, "structure": {"cell": {"a": 7.837, "c": 3.953}, "sites": [["La", "4g", 0.1787, 0.6787, 0], ["Cu", "4h", 0.3847, 0.8847, 0.5], ["In", "2b", 0, 0, 0.5]], "relaxed_in": "r²SCAN", "starting_structure": "a measured one from the Crystallography Open Database", "slab": {"atoms": 30, "thickness_A": 16.6, "surface_cell": {"a": 3.95, "b": 11.08, "gamma": 90.0}}}, "ground_state": {"method": "r²SCAN", "program": "dft", "energy_above_hull_meV_per_atom": 7, "magnetic_order": "none"}, "notes_on_the_results": {"notes": ["Another cut of this face gives 1.13 J/m²."]}, "run_times": {"this_property": ["The learned potential PET-OMat, first guess at the structure, which DFT may not use (10 atoms): 10 s on 4 vCPUs (AMD EPYC).", "The learned potential PET-OMat, screening and relaxations of candidate slabs, 3 runs (at most 112 atoms): from 31 s (1 face) to 4.1 min (11 faces) on 16 vCPUs, summing to 5.4 min.", "r²SCAN relaxation in a fixed cell, 5 runs (cell with vacuum): from 46 s (20 atoms, 50 k-points, 5 steps) to 1.8 min (40 atoms, 30 k-points, 6 steps) on 16 vCPUs (AMD EPYC), summing to 6.7 min.", "r²SCAN single point, 9 runs: from 20 s (10 atoms, 882 k-points) to 75 s (40 atoms, 56 k-points, cell with vacuum) on 16 vCPUs (AMD EPYC), summing to 6.9 min.", "Together these used 5.1 vCPU-hours.", "These runs were for 5 cuts of its faces together."]}}